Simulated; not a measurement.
{"what": "The least recoil energy that knocks Br off a surface, as in sputtering and in the ion step of plasma atomic layer etching", "surface": "bare amorphous InGaZnO₄, then modified (added HBr: 7 in the cell, or 6.0 per nm²)", "kick": "It's given to the Br atom, along the outward normal.", "series": "Other records change the material, its ending, the modifier, its coverage, the kicked atoms or the angle.", "method": "Born–Oppenheimer molecular dynamics in plane-wave PAW DFT, with r²SCAN in VASP, a cutoff of 400 eV and no dipole correction. It has Γ alone, Gaussian smearing of 0.08 eV, whose free energy it follows, and the PAW files Br, Ga_d, H, In_d, O and Zn.", "search": "The kicked atoms are given one common velocity, and the rest start still, at 0 K. Velocity Verlet moves them on VASP's forces, with no thermostat and a time step that keeps each move under about 0.1 Å. As bonds stretch, the electrons are solved again from spin-polarised starts, and a lower state is taken. A trial near the threshold then goes back to about where that state became the lower. The energy that it still gains is added to the outward motion of the kicked atoms and their ligands. A trial ends once the leading atom has turned back, or has come clear, with whatever it carries, by 2.5 Å more than the covalent radii's sum and at least 4 Å, or by 0.8 Å less once it's over the whole slab and pulled by under 0.2 eV/Å. One that does neither in 1.6 ps or 700 steps, or that nears the slab's next image, counts as not leaving. One that is clear counts as leaving if it has energy to spare. That is its kinetic energy along the normal, less the binding that remains and the numerical drift of the total energy, of which a hot molecule, or one with atoms that weren't kicked, is charged only its rise's share. The binding comes from the slab and the fragment calculated apart, each neutral and as it stands. Kicks are tried until one that takes it off and one that doesn't lie within 6%. That assumes that a stronger kick never does less, which can fail where the atom runs into others or can take them with it. Where that seemed likely, a weaker kick was tried too.", "limits": "This is one site and one direction, and counts only the first flight. What leaves is taken to be neutral, and the electrons stay in their lowest state that was found. Their total spin is free to change, which a real flight may be too quick for, and would then cost more. There are no vibrations, which would spread the threshold, and no spin–orbit coupling, which would lower it for a heavy open-shell atom. It isn't the ion energy at which sputtering begins, since an ion passes on only part of its energy, and that has to be turned outwards.", "check_against_measurements": "Three thresholds in r²SCAN were checked against electron-beam damage. A threshold's largest part is the energy to free an atom, which was checked by 24 elements' cohesive energies, without zero-point or spin–orbit terms. In r²SCAN those are a mean of 0.36 eV (6%) off, and the differences between elements 0.51 eV (25%), of which 94% have the right sign. The three thresholds meet the marks that were set beforehand, and those differences miss theirs, of 20%. Neither check has a surface of this sort, so it's unchecked.", "slab": "Ga₁₂In₁₂Zn₁₂Br₇H₁₃O₅₁, over 116 Å². The slab was cut from a glass that the learned potential PET-MAD-S 1.6 quenched from the melt, and that r²SCAN+rVV10 relaxed to zero stress. Its lower part is held, and carries three split water molecules. That potential placed the water, and annealed the slab, and r²SCAN+rVV10 then chose among several forms. Of the surface before its modification: This is one patch of 1.2 nm² of one glass, whose sites differ from each other and from other patches'. The modified layer is the lowest, in r²SCAN+rVV10 in our DFT code, of those that learned potentials proposed after 10,165 trial structures. A plasma leaves a layer that is less ordered, and often thicker. Its lattice is r²SCAN+rVV10's, from our DFT code. Its free atoms were relaxed in r²SCAN in VASP, to a largest force of 0.04 eV/Å.", "threshold_in_r²SCAN": {"eV": 4.88, "between_eV": [4.722, 4.982], "found": "where the spare energy vanishes, by interpolation", "the_Br_leaves_just_above_it_as": "Br", "ratio_to_the_frozen_removal_energy": 1.22}, "the_kicked_atoms": {"about": "In r²SCAN, before the kick. Bonds are judged by distance, up to 1.25 times the covalent radii's sum, but none is counted between a compound's cations, and only one for an H on a non-metal. Bader's charges scatter by about 0.1 e between like atoms.", "kicked_mass_Da": 79.9, "depth_of_the_Br_under_the_highest_atom_Å": 0.0, "bonds_to_the_rest_Å": {"Br–Zn": [2.3]}, "Bader_charges_e": {"the_kicked_Br": -0.56, "mean_of_the_atoms_that_hold_it": {"Zn": 1.06}}, "the_slab's_gap_on_these_k_points_eV": 1.32}, "frozen_removal_energy": {"about": "The energy to take the kicked atoms far away with every atom frozen, theirs and the slab's, as single points on the r²SCAN structure. The slab and the free atoms are each neutral, and each the lowest that a few starting spins led to. The other methods start from r²SCAN's electronic states, and only rVV10 has long-range dispersion. Nothing relaxes, so it's more than a desorption energy.", "eV": {"r²SCAN": 4.0, "r²SCAN+rVV10": 4.1, "PBEsol": 3.91, "RPBE": 3.42, "HSE06": 3.97}, "the_methods": "agree that it costs energy", "spread_eV": 0.68, "spread_%_of_r²SCAN's": 17.1, "moments_in_r²SCAN_μB": {"free Br": 1, "the slab that is left": 0.98}}, "trials_in_r²SCAN": [{"kick_eV": 4.722, "outcome": "Br comes clear, but would fall back", "after_fs": 180, "steps_calculated": 120, "highest_rise_Å": 3.36, "kinetic_energy_along_the_normal_eV": 0.4, "binding_that_remains_eV": 0.58, "spare_eV": -0.2, "gained_by_changes_of_spin_state_eV": 0.01, "drift_of_the_total_energy_%_of_the_kick": 0.3}, {"kick_eV": 4.982, "outcome": "Br leaves", "after_fs": 160, "steps_calculated": 107, "highest_rise_Å": 3.4, "kinetic_energy_along_the_normal_eV": 0.73, "binding_that_remains_eV": 0.58, "spare_eV": 0.13, "gained_by_changes_of_spin_state_eV": 0.01, "drift_of_the_total_energy_%_of_the_kick": 0.3}, {"kick_eV": 5.901, "outcome": "Br leaves", "after_fs": 120, "steps_calculated": 80, "highest_rise_Å": 3.3, "kinetic_energy_along_the_normal_eV": 1.88, "binding_that_remains_eV": 0.57, "spare_eV": 1.28, "gained_by_changes_of_spin_state_eV": 0.01, "drift_of_the_total_energy_%_of_the_kick": 0.4}], "the_slowest_flight_that_left": {"about": "In r²SCAN, after the kick of 4.982 eV. The rise, the kinetic energy and the pull are along the normal, for the centre of mass of the kicked atoms with any ligands that hung on them, less any that have broken away. Their moment is that within the PAW spheres, which hold only part of it.", "columns": ["fs", "rise_Å", "kinetic_energy_eV", "the_cell's_potential_energy_eV", "pull_back_eV_per_Å", "moment_μB"], "rows": [[14.8, 0.5, 4.36, 0.6, 1.9, 0.0], [31.3, 1.0, 3.36, 1.5, 1.94, 0.0], [50.8, 1.52, 2.44, 2.31, 1.62, 0.0], [73.3, 2.02, 1.72, 2.95, 1.26, 0.0], [100.3, 2.52, 1.18, 3.44, 0.9, 0.0], [131.8, 3.01, 0.86, 3.69, 0.49, 0.3]], "hardest_pull_eV_per_Å": 2.01, "at_a_rise_of_Å": 0.78, "as_Br_comes_clear": {"angle_from_the_normal_deg": 22, "kinetic_energy_of_its_sideways_motion_eV": 0.12, "kinetic_energy_of_the_slab_eV": 0.49, "largest_move_of_an_atom_of_the_slab_Å": 0.52}}, "least_energy_of_a_particle_that_could_give_the_kick": {"about": "By the kinematics of one elastic head-on collision, from the r²SCAN threshold. They hold only for one direct hit from behind the atom, as by an electron that has crossed a thin foil, and aren't thresholds for a plasma's ions.", "an_ion_eV": {"He": 26.8, "Ne": 7.57, "Ar": 5.49, "Kr": 4.88, "Xe": 5.18}, "an_electron_keV": 154.0}, "tests_of_the_method": {"The frozen removal energy in r²SCAN on a shifted 2×2 mesh": {"eV": 4.2, "difference_eV": 0.2, "difference_%": 5.0}}, "structure": {"about": "In Å, with atoms counted from 0.", "cell": [[10.829, 0.0, 0.0], [0.318, 10.751, 0.0], [0.0, 0.0, 27.4]], "symbols": ["O", "O", "Zn", "Zn", "O", "In", "In", "O", "O", "O", "Zn", "O", "O", "In", "Ga", "Ga", "O", "O", "O", "O", "O", "Zn", "O", "In", "In", "O", "O", "O", "O", "In", "O", "In", "Zn", "O", "Ga", "Zn", "In", "O", "Zn", "O", "O", "H", "H", "O", "H", "H", "O", "H", "H", "In", "O", "O", "O", "O", "Ga", "O", "O", "Zn", "O", "O", "Ga", "O", "O", "O", "O", "Ga", "Ga", "In", "Zn", "O", "Zn", "In", "In", "Ga", "O", "O", "O", "O", "Ga", "O", "O", "Zn", "O", "Zn", "O", "O", "O", "O", "O", "Ga", "O", "Ga", "Ga", "H", "Br", "H", "H", "H", "H", "Br", "Br", "Br", "Br", "H", "Br", "H", "Br"], "positions": [[8.868, 9.608, 3.05], [4.489, 2.702, 5.114], [3.717, 7.121, 3.902], [6.086, 3.032, 4.03], [6.423, 4.947, 3.963], [3.377, 4.463, 5.578], [2.622, 1.39, 5.402], [1.716, 3.176, 5.243], [3.888, 10.652, 4.162], [0.259, 7.92, 5.051], [0.766, 6.134, 4.088], [2.601, 5.678, 4.016], [10.501, 5.272, 5.447], [7.698, 0.346, 4.124], [4.83, 9.322, 5.173], [9.493, 8.29, 4.071], [5.386, 7.717, 4.442], [3.435, 8.628, 6.243], [8.09, 4.944, 6.619], [6.345, 10.305, 5.376], [8.415, 7.617, 5.45], [1.709, 9.127, 5.236], [9.246, 10.39, 5.787], [6.727, 6.307, 5.645], [10.23, 7.105, 6.838], [7.258, 2.042, 5.269], [2.184, 5.177, 7.183], [3.678, 0.929, 7.12], [9.913, 2.411, 6.734], [0.573, 3.853, 6.89], [4.987, 5.459, 6.582], [7.68, 9.351, 6.783], [4.381, 7.154, 7.381], [0.994, 0.127, 5.881], [10.218, 0.599, 6.681], [8.079, 2.971, 6.749], [5.629, 1.426, 6.6], [6.286, 7.765, 7.385], [2.419, 8.978, 7.968], [6.467, 2.804, 7.964], [10.09, 6.826, 2.95], [9.985, 6.903, 2.0], [9.552, 5.044, 5.396], [6.706, 1.677, 2.732], [6.159, 1.301, 2.038], [6.772, 5.285, 3.134], [2.513, 8.651, 3.381], [1.832, 8.44, 2.737], [3.297, 10.146, 3.561], [2.433, 5.338, 9.239], [0.57, 8.469, 7.845], [3.28, 7.359, 8.971], [10.446, 5.451, 8.235], [7.192, 5.65, 9.195], [10.307, 9.294, 9.069], [8.789, 8.278, 8.437], [6.663, 0.128, 8.008], [5.826, 4.6, 8.194], [2.256, 10.464, 9.144], [1.495, 2.592, 8.49], [2.773, 1.256, 8.684], [9.832, 0.319, 8.547], [4.28, 4.377, 9.434], [4.16, 1.507, 9.98], [8.909, 2.948, 9.284], [8.86, 4.837, 8.937], [7.156, 7.467, 9.03], [7.301, 1.459, 9.457], [4.164, 8.185, 10.528], [3.791, 9.968, 11.315], [7.932, 0.893, 12.853], [1.767, 2.998, 12.506], [10.685, 1.969, 9.664], [4.793, 3.179, 10.685], [9.381, 10.012, 13.328], [8.466, 8.037, 11.549], [1.003, 1.511, 11.293], [10.95, 7.04, 12.529], [7.934, 3.949, 11.731], [7.748, 10.871, 11.097], [1.348, 4.575, 10.85], [1.73, 7.186, 13.709], [9.005, 2.473, 12.219], [1.833, 10.364, 11.141], [3.882, 3.23, 12.282], [6.596, 2.987, 10.873], [6.084, 8.366, 10.208], [9.183, 5.078, 10.867], [10.933, 9.393, 10.774], [10.137, 8.672, 12.251], [0.063, 4.178, 13.167], [6.987, 9.267, 11.533], [10.767, 5.413, 11.721], [4.072, 9.913, 12.248], [5.959, 9.118, 13.588], [4.384, 11.47, 10.588], [9.878, 10.126, 14.15], [4.382, 2.908, 13.061], [9.676, 2.809, 12.846], [7.185, 5.446, 13.326], [6.465, 1.851, 14.375], [2.186, 2.131, 14.824], [1.638, 9.589, 13.753], [8.193, 7.187, 11.963], [1.482, 5.918, 15.612], [0.239, 4.567, 14.053], [3.61, 6.536, 12.248]], "held_atoms": [0, 1, 2, 3, 4, 5, 6, 7, 8, 9, 10, 11, 12, 13, 14, 15, 16, 17, 18, 19, 20, 21, 22, 23, 24, 25, 26, 27, 28, 29, 30, 31, 32, 33, 34, 35, 36, 37, 38, 39, 40, 41, 42, 43, 44, 45, 46, 47, 48], "kicked_atoms": [104], "direction_of_the_kick": [0, 0, 1], "moves_of_over_0.2_Å_by_the_end_of_the_trial_at_4.982_eV": {"O 77": [-0.1, -0.11, 0.5], "Zn 81": [-0.06, -0.01, 0.41], "O 88": [0.11, -0.24, 0.12], "Ga 89": [0.07, -0.06, 0.2], "Br 102": [0.01, -0.13, 0.34], "Br 104": [0.02, 0.63, 3.4], "H 105": [-0.32, -0.4, 0.1], "Br 106": [-0.26, -0.03, 0.42]}}, "run_times": ["r²SCAN relaxation in VASP (107 atoms): 1,226 s on 32 vCPUs (AMD EPYC).", "single point in VASP (r²SCAN), 7 runs (106 to 107 atoms): 113 to 389 s each on 32 vCPUs (AMD EPYC, Intel Xeon).", "single points of a free atom or molecule in VASP, in several spin states (r²SCAN) (1 atoms): 54 s on 16 vCPUs (AMD EPYC).", "a leg of a r²SCAN trajectory in VASP, 8 runs (107 atoms): 1,595 to 7,861 s each on 32 vCPUs (AMD EPYC).", "single points in VASP (r²SCAN, r²SCAN+rVV10, PBEsol, RPBE), 2 runs (106 to 107 atoms): 234 to 363 s each on 32 vCPUs (AMD EPYC, Intel Xeon).", "single points of a free atom or molecule in VASP, in several spin states (r²SCAN, r²SCAN+rVV10, PBEsol, RPBE) (1 atoms): 83 s on 16 vCPUs (AMD EPYC).", "r²SCAN single point in VASP, with Bader's charges by critic2 (107 atoms): 194 s on 32 vCPUs (Intel Xeon).", "single points in VASP (r²SCAN, HSE06), 2 runs (106 to 107 atoms): 1,109 to 1,638 s each on 32 vCPUs (AMD EPYC, Intel Xeon).", "single points of a free atom or molecule in VASP, in several spin states (r²SCAN, HSE06) (1 atoms): 62 s on 16 vCPUs (Intel Xeon)."]}